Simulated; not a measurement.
{"formula": "TiAs", "space_group": "P6_3/mmc", "property": "plasma frequency and Fermi velocity", "method": {"name": "r²SCAN", "program": "The DFT code and BoltzTraP2 26.3.1", "known_error": "In our tests on 28 metals, its plasma frequencies missed the measured ones by 13% in the median and were mostly too high, most of all in the magnets Fe and FeSn, at 1.7 and 2.6 times the measured."}, "notes": ["BoltzTraP2 interpolated the bands from 1440 irreducible k-points. The sums over the Fermi surface are at 300 K, without spin–orbit coupling. The plasma frequency is Drude's, unscreened. All electrons are taken to have one mean free path λ, which isn't calculated. Correlations that make electrons heavier are left out."], "values": {"plasma_frequency_eV": 3.5, "rms_fermi_velocity_1e5_m_per_s": 3.18, "resistivity_times_mean_free_path_1e-16_ohm_m2": 13.5, "lowest_plasma_frequency_eV": 2.95, "highest_plasma_frequency_eV": 4.4, "resistivity_times_mean_free_path_along_best_axis_1e-16_ohm_m2": 9.0, "resistivity_times_mean_free_path_along_worst_axis_1e-16_ohm_m2": 18.0}, "structure": {"cell": {"a": 3.672, "c": 6.039}, "sites": [["Ti", "2a", 0, 0, 0], ["As", "2c", "1/3", "2/3", 0.25]], "relaxed_in": "r²SCAN", "starting_structure": "a calculated one from the Materials Project"}, "ground_state": {"method": "r²SCAN", "program": "dft", "energy_above_hull_meV_per_atom": 7, "magnetic_order": "none"}, "notes_on_the_results": {"notes": ["The plasma frequency is 2.95 eV in the ab plane and 4.40 along c, with a root mean square of 3.50.", "The resistivity times λ is 18.0 × 10⁻¹⁶ Ω m² in the ab plane and 9.00 along c, with a harmonic mean of 13.5.", "The remaining notes are on the crystal's structure and ground state.", "The crystal lies 7 meV per atom above another structure of this formula, one from the Materials Project in space group P6_3/mmc too but with its atoms arranged differently."]}, "run_times": {"this_property": ["r²SCAN single point with band energies, 6 runs (4 atoms, 847 k-points): from 8 s (bands at 105 k-points) to 11 s (bands at 520 k-points) on 4 vCPUs (AMD EPYC), summing to 57 s.", "r²SCAN single point with band energies (4 atoms, 847 k-points, bands at 1,440 k-points): 10 s on 16 vCPUs (AMD EPYC).", "BoltzTraP2, band interpolation and Boltzmann transport, 4 runs (4 atoms, 6 bands): from 6 s (105 irreducible k-points) to 27 s (1,440 irreducible k-points) on 4 vCPUs (AMD EPYC), summing to 47 s.", "Together these used 9.6 vCPU-minutes."]}}